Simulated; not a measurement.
{"formula": "LaMg8Cu4", "space_group": "I4/mmm", "property": "relaxed structure and formation energy", "method": {"name": "r²SCAN", "program": "dft", "known_error": "On alloys and other crystals with few anions or none in our tests, it missed measured formation enthalpies by 0.05 eV per atom and volumes by 1.5% on average. Its competing phases and elements may have used any of our builds. Put on one zero, their energies agreed within 0.13 meV per atom in nine of ten, but about one magnetic run in fifty ended in another state."}, "notes": ["A learned potential took the relaxation's first steps, and DFT finished it. No distortion of lower symmetry was looked for, except any that an order of spins or orbitals brings, so the crystal may be unstable against one.", "The hull is built from a list of measured and predicted phases of these elements, in the same method. Most of those were relaxed by a learned potential and then loosely by DFT, which in a few left the potential's cell as it was.", "In our tests the cohesive energies of 22 transition metals missed by 0.4 eV per atom on average, and a compound carries its elements' errors in proportion.", "The states at the Fermi level are averaged over about 0.1 eV.", "A label such as Mg1 counts that element's sites, in the structure's order.", "The formation energy is relative to double hcp La, hcp Mg and fcc Cu.", "Our list of phases has no other structure of this formula, so none was compared."], "values": {"formation_energy_eV_per_atom": -0.085, "energy_above_hull_meV_per_atom": 35, "cohesive_energy_eV_per_atom": 2.64, "band_gap_eV": 0.0, "states_at_fermi_level_per_eV_per_atom": 0.55, "unenhanced_sommerfeld_coefficient_mJ_per_K2_per_mol_of_atoms": 1.3, "density_g_per_cm3": 3.96, "volume_Å3_per_atom": 18.97, "magnetic_order": "none", "dimensions_of_bonding": 3, "is_polar": false, "nearest_neighbours_Å": {"Cu–Cu": 2.66, "Mg–Cu": 2.77, "La–Mg": 3.32}, "neighbours": {"La": "12 Mg (4 at 3.32 and 8 at 3.40 Å) and 8 Cu at 3.65 Å", "Mg1": "4 Cu at 2.90 Å, 9 Mg at 2.93 to 3.40 Å and 1 La at 3.32 Å", "Mg2": "4 Cu at 2.77 Å, 6 Mg (2 at 2.93, 2 at 2.98 and 2 at 3.09 Å) and 2 La at 3.40 Å [distorted icosahedron]", "Cu": "2 Cu at 2.66 Å, 8 Mg (4 at 2.77 and 4 at 2.90 Å) and 2 La at 3.65 Å [icosahedron]"}, "lowest_mixture_of_other_formulas": [{"formula": "Mg2Cu", "space_group": "Fddd", "share_of_atoms": 0.462, "formation_energy_eV_per_atom": -0.095, "structure_is_from": "the Materials Project"}, {"formula": "LaMg3", "space_group": "Fm-3m", "share_of_atoms": 0.308, "formation_energy_eV_per_atom": -0.152, "structure_is_from": "the Materials Project"}, {"formula": "MgCu2", "space_group": "Fd-3m", "share_of_atoms": 0.231, "formation_energy_eV_per_atom": -0.126, "structure_is_from": "the Materials Project"}], "energy_above_that_mixture_meV_per_atom": 35}, "structure": {"cell": {"a": 9.622, "c": 5.329}, "sites": [["La", "2a", 0, 0, 0], ["Mg", "8i", 0.345, 0, 0], ["Mg", "8j", 0.2808, 0.5, 0], ["Cu", "8f", 0.25, 0.25, 0.25]], "relaxed_in": "r²SCAN", "before_relaxation": {"source": "a calculated one from the Alexandria database", "space_group": "I4/mmm", "cell": {"a": 9.645, "c": 5.393}, "sites": [["La", "2a", 0, 0, 0], ["Mg", "8i", 0.3434, 0, 0], ["Mg", "8j", 0.2816, 0.5, 0], ["Cu", "8f", 0.25, 0.25, 0.25]]}}, "notes_on_the_results": {"notes": ["The relaxed crystal is itself among the listed phases, one from Alexandria.", "No lower state came from starting with parallel spins."]}, "run_times": {"relaxation_and_ground_state": ["The learned potential PET-MAD, first guess at the structure, which DFT may not use (13 atoms): 10 s on 4 vCPUs (AMD EPYC).", "r²SCAN single point, 5 runs (13 atoms): from 13 s (160 k-points, light settings) to 25 s (160 k-points, spin-polarised, light settings) on 4 vCPUs (AMD EPYC), summing to 99 s.", "r²SCAN relaxation, 2 runs (13 atoms): 11 s (160 k-points, 5 steps) and 11 s (360 k-points, 4 steps) on 16 vCPUs (AMD EPYC).", "r²SCAN single point with band energies (13 atoms, 160 k-points, bands at 129 k-points): 10 s on 16 vCPUs (AMD EPYC).", "Together these used 16 vCPU-minutes."]}}